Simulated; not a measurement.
{"material": "amorphous Si₈₂N₁₈ at 2.577 g/cm³", "family": "covalent amorphous films", "design": {"base": "Si", "second": "N", "second_percent": 18, "third": null, "third_percent": 0, "fourth": null, "fourth_percent": 0, "packing": 104}, "nominal_atomic_percent": {"N": 18.0, "Si": 82.0}, "method": "One cell of this glass, which learned potentials quenched from the melt and DFT then relaxed. One cell's values scatter about the glass's. Springs hindered gas molecules from forming while it was hot, and where there is Si they also hinder any O from bonding to C or H. The density is an input. So fast a quench leaves far more dangling bonds than a real film has, and the composition may really crystallise or unmix. VASP then calculated the cells in r²SCAN+rVV10 at one k-point, without spin. A cell counts as relaxed if no force is over 0.15 eV/Å. A learned potential proposes how the ions follow a strain or a field, and directions in which it slides are pinned. That can leave one cell's modulus a fifth too high. The moduli are Voigt's averages, an upper bound. Neighbours are counted within 0.4 Å of the sum of their covalent radii but not across four-membered rings, and their means are over the atoms other than hydrogen. The mean bond length averages each kind of bond's median, and leaves out bonds to hydrogen. The formation energy is from the elements' crystals and molecules, whose runs had their own cutoff and k-meshes, with no correction. The electrons' responses are plain r²SCAN's. The spectrum is of independent electrons on a finer mesh, with the empty bands raised by HSE06's shift. The index is at 633 nm, from ε∞ in a finite field, with that spectrum's dispersion. A defect's absorption can pull a cell's index below √ε∞.", "check_against_measurements": {"summary": "Against measurements on deposited films, at their measured densities, this method's mean error, and its root-mean-square error in a change, were: Young's modulus 15% high and 31% (9 cases, and 4 with no value); index 31% high and 76% (10 cases, and 7 with no value); dielectric constant κ 4% low and 23% (13 cases, and 1 with no value). Over amorphous materials of all sorts, they were 1% high and 2% for 50 bond lengths, and 1% high and 13% for 53 coordination numbers. The index did no better than predicting no change. No formation energy or thermal conductivity was compared.", "properties": {"Young's modulus": {"bar": "missed, with an error in a change of 31%, against a bar of 22% and 143% for predicting no change", "least_change_taken_as_resolved": "37%"}, "dielectric constant κ": {"bar": "missed, with an error in a change of 23%, against a bar of 15% and 40% for predicting no change", "least_change_taken_as_resolved": "27%"}, "mean bond length": {"bar": "missed, with an error in a change of 2.7% among films, against a bar of 2% and 22% for predicting no change", "least_change_taken_as_resolved": "4%"}, "mean coordination number": {"bar": "missed, with an error in a change of 13% (15% among films), against a bar of 10% and 69% for predicting no change", "least_change_taken_as_resolved": "17%"}}, "failed": {"refractive index": "an error in a change of 76%, against a bar of 3.5% and 18% for predicting no change"}}, "atoms_in_the_cell": {"N": 18, "Si": 82}, "density_g_per_cm3": 2.577, "youngs_modulus_gpa": 145.352, "mean_coordination": 3.84, "mean_bond_length_angstrom": 2.187, "formation_energy_ev_per_atom": -0.094, "pressure_gpa": 1.193, "bulk_modulus_gpa": 98.613, "shear_modulus_gpa": 57.94, "hse06_gap_between_levels_at_gamma_ev": 0.309, "failures": ["It gave no response to a field. Its gap in r²SCAN is under 0.25 eV, which is too narrow for a finite field."], "structure_from_the_learned_potential": {"cubic_cell_side_angstrom": 11.808, "positions_angstrom": {"N": [[3.609, 10.958, 2.044], [1.648, 10.118, 3.768], [9.454, 4.513, 10.745], [2.5, 8.63, 1.275], [10.095, 5.802, 8.251], [0.296, 4.138, 9.34], [1.005, 8.829, 10.511], [6.377, 8.607, 5.393], [1.019, 0.255, 6.042], [5.281, 1.201, 2.219], [0.207, 0.722, 3.508], [10.239, 8.399, 9.132], [11.411, 6.409, 10.609], [2.979, 0.88, 4.083], [7.971, 6.778, 9.785], [5.325, 11.083, 4.295], [8.357, 7.692, 7.08], [4.059, 8.7, 3.702]], "Si": [[6.372, 0.35, 9.005], [6.179, 3.868, 4.104], [10.51, 5.734, 6.546], [8.783, 10.724, 3.791], [0.031, 10.842, 6.821], [0.945, 8.662, 0.456], [8.758, 7.044, 3.452], [11.532, 5.184, 2.202], [7.206, 5.081, 5.759], [4.012, 4.262, 4.878], [2.209, 9.739, 9.615], [3.987, 9.924, 7.0], [1.202, 1.878, 6.721], [6.345, 0.287, 1.101], [5.086, 2.807, 10.84], [3.125, 5.681, 3.201], [9.014, 2.794, 10.733], [2.604, 0.247, 1.059], [1.57, 4.199, 10.568], [11.195, 1.867, 0.236], [6.981, 2.578, 9.413], [2.975, 2.361, 9.936], [4.84, 7.228, 3.143], [0.288, 0.373, 1.782], [4.147, 4.386, 7.237], [8.217, 11.42, 6.014], [7.413, 4.045, 2.135], [9.322, 7.509, 1.064], [10.496, 9.72, 5.164], [11.441, 6.768, 0.519], [4.421, 9.26, 10.275], [9.406, 4.812, 3.162], [5.205, 11.414, 10.864], [0.007, 7.74, 9.563], [9.682, 1.832, 8.539], [3.073, 6.045, 10.729], [4.222, 2.067, 1.099], [6.668, 7.069, 4.572], [0.96, 6.628, 3.655], [0.062, 2.53, 8.679], [1.78, 9.373, 7.354], [10.871, 1.875, 4.183], [1.363, 7.114, 7.635], [10.739, 5.107, 9.706], [9.116, 7.198, 8.563], [0.727, 3.392, 5.036], [2.859, 3.678, 1.988], [6.406, 4.368, 7.845], [8.896, 1.223, 3.058], [3.292, 2.242, 7.66], [6.907, 8.648, 7.057], [3.373, 6.338, 8.411], [4.695, 0.369, 7.386], [1.504, 11.784, 4.382], [0.546, 0.922, 10.276], [6.628, 5.744, 0.779], [0.234, 9.039, 3.575], [5.956, 7.941, 1.271], [4.333, 0.161, 3.224], [7.295, 1.953, 4.658], [5.148, 5.117, 10.995], [5.056, 8.016, 8.395], [4.953, 9.519, 4.929], [3.784, 7.945, 0.252], [0.832, 5.663, 5.79], [9.29, 4.169, 5.408], [2.925, 9.549, 2.703], [9.185, 9.714, 0.333], [7.988, 2.027, 0.987], [2.762, 0.038, 10.569], [0.822, 3.608, 0.886], [6.389, 6.189, 9.288], [7.359, 10.042, 1.832], [11.236, 10.029, 1.514], [9.287, 1.831, 6.113], [6.054, 0.272, 5.536], [9.518, 7.675, 5.706], [9.523, 9.889, 9.694], [7.8, 10.518, 8.166], [2.657, 2.617, 4.032], [8.476, 5.932, 11.251], [10.845, 11.601, 8.881]]}}, "structure_relaxed_by_dft": {"cubic_cell_side_angstrom": 11.808, "positions_angstrom": {"N": [[3.644, 10.966, 2.04], [1.694, 10.123, 3.79], [9.415, 4.533, 10.656], [2.525, 8.643, 1.258], [10.117, 5.812, 8.217], [0.302, 4.122, 9.305], [1.012, 8.82, 10.506], [6.349, 8.564, 5.412], [1.068, 0.238, 6.102], [5.372, 1.209, 2.212], [0.263, 0.721, 3.598], [10.243, 8.383, 9.156], [11.436, 6.376, 10.609], [3.035, 0.885, 4.087], [7.965, 6.802, 9.741], [5.333, 11.044, 4.3], [8.372, 7.713, 7.061], [4.06, 8.673, 3.694]], "Si": [[6.313, 0.329, 9.002], [6.191, 3.836, 4.013], [10.527, 5.735, 6.514], [8.799, 10.761, 3.849], [0.016, 10.841, 6.843], [0.962, 8.648, 0.454], [8.744, 7.033, 3.421], [11.558, 5.179, 2.245], [7.209, 5.057, 5.684], [4.027, 4.272, 4.837], [2.174, 9.814, 9.63], [3.942, 9.897, 7.008], [1.231, 1.867, 6.781], [6.451, 0.307, 1.075], [5.05, 2.835, 10.84], [3.133, 5.653, 3.138], [8.717, 2.914, 10.455], [2.631, 0.266, 1.079], [1.534, 4.173, 10.594], [11.044, 1.784, 0.484], [6.757, 2.618, 9.261], [2.964, 2.383, 9.974], [4.844, 7.211, 3.114], [0.36, 0.348, 1.874], [4.093, 4.446, 7.204], [8.202, 11.416, 6.095], [7.488, 4.038, 2.057], [9.403, 7.488, 1.047], [10.503, 9.718, 5.17], [11.506, 6.725, 0.528], [4.395, 9.334, 10.251], [9.425, 4.809, 3.17], [5.175, 11.472, 10.911], [0.011, 7.725, 9.568], [9.67, 1.841, 8.521], [3.056, 6.022, 10.794], [4.267, 2.062, 1.099], [6.671, 7.041, 4.548], [1.005, 6.642, 3.662], [0.05, 2.49, 8.702], [1.739, 9.361, 7.374], [10.916, 1.855, 4.293], [1.348, 7.107, 7.672], [10.751, 5.097, 9.669], [9.129, 7.203, 8.534], [0.786, 3.389, 5.085], [2.826, 3.636, 1.945], [6.354, 4.416, 7.744], [8.954, 1.235, 3.082], [3.309, 2.282, 7.688], [6.918, 8.654, 7.063], [3.342, 6.348, 8.471], [4.65, 0.358, 7.388], [1.571, 11.776, 4.435], [0.296, 0.913, 10.366], [6.659, 5.755, 0.736], [0.283, 9.037, 3.596], [5.983, 7.958, 1.267], [4.395, 0.161, 3.212], [7.263, 1.904, 4.578], [5.147, 5.132, 10.977], [5.023, 8.04, 8.422], [4.934, 9.487, 4.938], [3.803, 7.973, 0.219], [0.869, 5.69, 5.801], [9.304, 4.163, 5.413], [2.954, 9.552, 2.691], [9.235, 9.722, 0.394], [8.244, 2.002, 0.864], [2.621, 0.127, 10.594], [0.743, 3.563, 0.888], [6.393, 6.2, 9.235], [7.384, 10.054, 1.86], [11.293, 10.036, 1.535], [9.24, 1.855, 6.114], [6.053, 0.237, 5.549], [9.527, 7.666, 5.672], [9.486, 9.84, 9.76], [7.784, 10.503, 8.24], [2.685, 2.615, 4.015], [8.493, 5.971, 11.207], [10.729, 11.575, 8.872]]}}, "run_times": ["melt and quenches on learned NEPs in LAMMPS, and an anneal on PET-MAD-S 1.6, 6 runs (100 atoms): 3,034 to 4,625 s each on 4 vCPUs (AMD EPYC, Intel Xeon).", "r²SCAN+rVV10 relaxation in VASP, 6 runs (100 atoms): 512 to 1,360 s each on 16 vCPUs (AMD EPYC, Intel Xeon).", "r²SCAN response to a field in VASP, 3 runs (100 atoms): 1,506 to 3,460 s each on 16 vCPUs (AMD EPYC).", "r²SCAN+rVV10 force constants in VASP, 3 runs (100 atoms): 693 to 1,077 s each on 16 vCPUs (AMD EPYC).", "r²SCAN+rVV10 elastic constants in VASP, 6 runs (100 atoms): 683 to 1,356 s each on 16 vCPUs (AMD EPYC, Intel Xeon).", "HSE06 levels in VASP, 4 runs (100 atoms): 56 to 101 s each on 16 vCPUs (AMD EPYC, Intel Xeon).", "r²SCAN optical spectrum in VASP, 4 runs (100 atoms): 505 to 864 s each on 16 vCPUs (AMD EPYC, Intel Xeon).", "r²SCAN response to a field in VASP, with no result: 42 s on 16 vCPUs (Intel Xeon)."]}